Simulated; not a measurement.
{"material": "amorphous SiO₂/largely crystalline HfO₂ with an oxide layer of 75% Rb and 25% Ge", "family": "dipole layers between amorphous silica and largely crystalline hafnia", "design": {"dopant": "Rb", "codopant": "Ge", "share": 25}, "added_cations_1e14_per_cm2": {"Ge": 1.81, "Rb": 5.44}, "method": "Learned potentials made this structure. NEP89 quenched the two films, and PET-MAD relaxed them, and then, with every mass set to 25 u, melted the middle of the stack at 5000 K, held it at 3200 K for 4.5 ps, cooled it to 1400 K in 9 ps and then to 100 K, and relaxed it. r²SCAN at 500 eV (PAW, Γ point, dipole correction) then relaxed it for up to 12 steps, towards 0.12 eV/Å. Atoms tagged 0 stayed where the potentials put them, and those tagged 2 moved as one body. The undoped stacks' and crystalline oxides' values were calculated beforehand in the DFT code, with the same PAW files. A threshold shift is the vacuum step of a blank, which is the same stack with a layer of HfO₂, less this stack's.", "check_against_measurements": "This method missed its check: for six elements, differences between mean shifts were 0.32 V off, where 0.25 was allowed and predicting no change gives 0.44. That supports a large change's direction, and not its size. The other quantities are unchecked. No measured shift was compared for Ge. No measured shift was compared for Rb.", "limits": "There is no silicon channel, gate metal or fixed charge, and the layer was put at the interface by hand. The potentials have no explicit long-range electrostatics. PET-MAD's energies favour large dipoles more than r²SCAN's do, so it probably exaggerates differences between layers. The slab's free faces can set its gap. The melt's height is fixed by an assumed volume for each oxide, which the added thickness mostly repeats.", "note": "This is one small glass. Its step scatters from glass to glass by 0.6 to 1.2 V, depending on the layer, so only the mean of many is a prediction. A state's shares are as the DFT code divides it among the atoms, and another division would give other shares.", "zero_of_the_shifts": "The blank only adds HfO₂ to HfO₂, which should shift nothing, yet its vacuum step lies 0.26 ± 0.05 V from that of the stack with no layer, for an unknown cause. So the zero of these shifts is unsure by about that much, and those from the blank were mostly more negative than the measured ones.", "threshold_shift_of_all_cells_V": {"mean": -1.638, "standard_error": 0.102, "cells": 123, "mean_from_the_stack_with_no_layer": -1.373}, "r2SCAN": {"vacuum_step_hafnia_less_silica_eV": -0.253, "slab_gap_eV": 4.109, "highest_filled_state_shares": {"O": 0.95, "Si": 0.0, "Hf": 0.03, "Rb": 0.01, "Ge": 0.01}, "lowest_empty_state_shares": {"O": 0.59, "Si": 0.05, "Hf": 0.08, "Rb": 0.11, "Ge": 0.16}, "threshold_shift_V": -0.976, "largest_force_left_eV_per_angstrom": 0.173, "dopants": {"Ge": {"effective_coordination_number": 4.33, "oxygen_bond_angstrom": 1.806, "share_of_its_oxygens_on_Si": 0.0, "share_of_its_oxygens_on_Hf": 1.0}, "Rb": {"effective_coordination_number": 5.57, "oxygen_bond_angstrom": 3.0, "share_of_its_oxygens_on_Si": 0.59, "share_of_its_oxygens_on_Hf": 0.44}}, "Si_O_Si_bridges": 46, "oxygens_on_one_Si": 4, "O_O_bonds": 0}, "structure_from_the_learned_potentials": {"cell_angstrom": [10.5, 10.5, 29.0], "elements": "O Si O O Si Si O O O O O Si O Si O Si O O Si O O O O Si Si O Si O Si O Si O O O Si Si O O Si O O O Si O Si O Si Si Si O O O Si Si O O O Si O O O O O O O Si O O O O O O O O O Hf Hf O O O O O O O O Hf O O O O O O O Hf O O O O O O Hf Hf O O O O Hf O Hf Hf O O O Hf Hf O O O O Hf O O O Hf O Hf O O O Hf Hf Hf O Hf O Hf O Hf Hf Hf Hf O O Hf O O Rb Rb O O Rb Ge O Ge O Rb Rb O Rb", "tags": "100000110010011000101101101111001010101110010001001100001110001000001010212211122222122112221212211112211111122111121221112122222222221111221111111111111111111", "positions_angstrom": [[8.823, 9.393, 9.513], [5.124, 1.172, 6.083], [5.323, 3.706, 8.421], [8.865, 1.651, 5.786], [7.66, 2.62, 6.305], [10.136, 1.412, 6.756], [8.159, 1.018, 12.504], [4.132, 0.486, 10.094], [8.237, 4.099, 6.052], [4.528, 6.225, 8.427], [5.619, 7.331, 12.028], [8.641, 9.618, 7.913], [7.549, 8.554, 5.061], [3.483, 1.577, 12.991], [3.114, 2.615, 11.79], [0.167, 6.698, 8.447], [8.772, 8.165, 7.211], [3.753, 8.69, 8.888], [3.06, 10.131, 9.274], [9.89, 0.076, 7.634], [9.951, 4.385, 10.022], [4.98, 1.046, 12.535], [0.75, 8.021, 7.651], [9.473, 8.458, 10.699], [1.185, 10.364, 11.759], [2.434, 0.303, 7.947], [6.511, 8.229, 11.106], [8.115, 7.943, 11.432], [2.308, 3.529, 10.769], [3.331, 4.411, 9.852], [5.025, 7.752, 8.472], [9.002, 6.321, 5.242], [6.184, 1.891, 10.179], [10.246, 2.674, 7.785], [9.313, 1.778, 11.817], [6.013, 2.256, 8.618], [0.346, 1.186, 12.001], [3.163, 4.462, 7.024], [10.298, 2.892, 9.396], [1.421, 4.548, 11.683], [6.288, 9.834, 11.101], [3.552, 1.296, 5.703], [1.809, 5.321, 6.721], [2.472, 0.198, 12.803], [9.44, 5.14, 6.271], [1.423, 5.681, 8.274], [2.34, 0.419, 6.337], [10.24, 4.652, 11.679], [8.935, 7.883, 5.602], [7.305, 10.165, 7.188], [1.855, 9.919, 10.331], [9.556, 3.328, 12.357], [4.047, 4.688, 8.416], [1.264, 8.144, 6.102], [5.156, 1.198, 7.721], [0.493, 4.634, 6.001], [6.263, 7.822, 9.499], [5.455, 0.68, 11.03], [9.278, 1.903, 10.148], [9.471, 5.82, 7.748], [0.996, 1.225, 5.931], [10.416, 8.448, 5.198], [9.791, 5.923, 12.45], [2.024, 6.709, 5.855], [6.22, 2.295, 5.593], [6.49, 9.203, 6.14], [7.465, 2.416, 7.909], [5.609, 8.139, 6.996], [10.272, 7.232, 9.915], [2.268, 9.375, 5.814], [1.374, 2.657, 9.78], [5.518, 10.246, 5.406], [4.311, 4.93, 23.889], [2.276, 2.926, 18.454], [6.795, 10.179, 22.121], [8.27, 3.179, 23.508], [9.158, 6.731, 19.752], [5.337, 8.377, 20.216], [5.338, 8.078, 16.466], [1.545, 3.176, 22.122], [4.313, 8.428, 23.885], [6.792, 3.18, 22.126], [9.518, 3.188, 21.921], [4.313, 1.429, 23.886], [5.073, 6.554, 18.292], [5.68, 4.93, 22.416], [4.27, 10.181, 21.928], [0.134, 8.394, 20.253], [6.466, 4.664, 16.313], [1.545, 6.676, 22.124], [1.871, 1.424, 23.936], [9.565, 1.431, 23.874], [7.606, 10.046, 17.971], [0.432, 4.926, 22.407], [0.183, 1.396, 20.089], [7.125, 8.43, 23.937], [1.87, 4.924, 23.937], [2.523, 8.092, 16.629], [0.09, 6.588, 18.278], [8.212, 1.271, 19.789], [6.564, 1.259, 18.406], [0.435, 8.425, 22.405], [4.267, 6.681, 21.93], [2.756, 4.813, 20.242], [10.251, 3.553, 18.192], [2.815, 8.322, 19.785], [6.598, 4.988, 18.416], [5.434, 1.587, 20.131], [3.897, 10.056, 19.872], [0.435, 1.425, 22.404], [7.126, 1.428, 23.936], [7.664, 6.737, 18.135], [5.104, 10.164, 18.346], [9.219, 10.0, 19.59], [3.99, 3.208, 19.878], [1.871, 8.427, 23.936], [2.628, 6.236, 18.207], [6.794, 6.679, 22.126], [1.548, 10.176, 22.119], [9.054, 3.179, 19.71], [3.804, 5.424, 15.842], [4.768, 3.735, 18.087], [9.564, 4.931, 23.882], [4.922, 3.564, 16.122], [9.565, 8.428, 23.877], [8.271, 6.677, 23.509], [4.265, 3.184, 21.931], [9.518, 6.68, 21.92], [7.123, 4.929, 23.939], [3.016, 3.175, 23.515], [8.272, 10.177, 23.506], [5.682, 1.428, 22.414], [9.521, 10.18, 21.92], [3.018, 10.175, 23.512], [8.085, 4.99, 19.935], [3.864, 6.525, 19.901], [10.326, 9.6, 17.994], [1.218, 4.825, 18.767], [3.017, 6.675, 23.515], [5.683, 8.429, 22.414], [1.309, 8.316, 18.321], [7.437, 3.136, 18.402], [5.38, 4.906, 20.266], [6.409, 8.395, 18.372], [2.262, 10.436, 18.45], [0.087, 4.964, 20.355], [7.184, 0.132, 14.725], [7.271, 5.166, 10.233], [5.8, 1.795, 16.56], [8.022, 8.429, 19.937], [3.663, 10.398, 15.94], [1.655, 1.423, 19.158], [3.607, 2.314, 14.411], [3.927, 6.942, 16.77], [0.047, 9.126, 11.77], [7.387, 6.467, 14.221], [2.843, 7.085, 11.408], [2.944, 1.414, 20.382], [1.233, 4.878, 14.724]]}, "structure_after_r2SCAN": {"cell_angstrom": [10.5, 10.5, 29.0], "elements": "O Si O O Si Si O O O O O Si O Si O Si O O Si O O O O Si Si O Si O Si O Si O O O Si Si O O Si O O O Si O Si O Si Si Si O O O Si Si O O O Si O O O O O O O Si O O O O O O O O O Hf Hf O O O O O O O O Hf O O O O O O O Hf O O O O O O Hf Hf O O O O Hf O Hf Hf O O O Hf Hf O O O O Hf O O O Hf O Hf O O O Hf Hf Hf O Hf O Hf O Hf Hf Hf Hf O O Hf O O Rb Rb O O Rb Ge O Ge O Rb Rb O Rb", "tags": "100000110010011000101101101111001010101110010001001100001110001000001010212211122222122112221212211112211111122111121221112122222222221111221111111111111111111", "positions_angstrom": [[8.78, 9.37, 9.51], [5.124, 1.172, 6.083], [5.323, 3.706, 8.421], [8.865, 1.651, 5.786], [7.66, 2.62, 6.305], [10.136, 1.412, 6.756], [8.042, 1.072, 12.44], [4.026, 0.442, 10.128], [8.237, 4.099, 6.052], [4.528, 6.225, 8.427], [5.577, 7.294, 12.107], [8.641, 9.618, 7.913], [7.549, 8.554, 5.061], [3.275, 1.316, 12.795], [2.961, 2.521, 11.757], [0.167, 6.698, 8.447], [8.772, 8.165, 7.211], [3.753, 8.69, 8.888], [2.99, 10.072, 9.261], [9.89, 0.076, 7.634], [9.848, 4.342, 9.999], [4.867, 1.022, 12.502], [0.75, 8.021, 7.651], [9.379, 8.368, 10.67], [1.054, 10.198, 11.621], [2.434, 0.303, 7.947], [6.434, 8.171, 11.13], [8.031, 7.914, 11.432], [2.252, 3.523, 10.731], [3.335, 4.347, 9.845], [5.025, 7.752, 8.472], [9.002, 6.321, 5.242], [6.13, 1.832, 10.169], [10.246, 2.674, 7.785], [9.275, 1.719, 11.775], [6.013, 2.256, 8.618], [0.266, 1.03, 12.009], [3.163, 4.462, 7.024], [10.246, 2.874, 9.385], [1.371, 4.565, 11.624], [6.198, 9.779, 11.145], [3.552, 1.296, 5.703], [1.809, 5.321, 6.721], [2.406, -0.1, 12.567], [9.44, 5.14, 6.271], [1.423, 5.681, 8.274], [2.34, 0.419, 6.337], [10.193, 4.624, 11.628], [8.935, 7.883, 5.602], [7.305, 10.165, 7.188], [1.665, 9.869, 10.157], [9.631, 3.24, 12.331], [4.047, 4.688, 8.416], [1.264, 8.144, 6.102], [5.156, 1.198, 7.721], [0.493, 4.634, 6.001], [6.229, 7.792, 9.531], [5.383, 0.631, 11.011], [9.257, 1.837, 10.118], [9.471, 5.82, 7.748], [0.996, 1.225, 5.931], [10.416, 8.448, 5.198], [9.584, 5.843, 12.357], [2.024, 6.709, 5.855], [6.22, 2.295, 5.593], [6.49, 9.203, 6.14], [7.465, 2.416, 7.909], [5.609, 8.139, 6.996], [10.197, 7.185, 9.892], [2.268, 9.375, 5.814], [1.315, 2.647, 9.762], [5.518, 10.246, 5.406], [3.668, 3.984, 23.307], [1.684, 1.984, 17.843], [6.153, 9.233, 21.539], [7.628, 2.233, 22.926], [8.565, 5.824, 19.178], [4.7, 7.448, 19.656], [4.784, 7.17, 15.919], [0.903, 2.23, 21.54], [3.671, 7.482, 23.304], [6.15, 2.234, 21.544], [8.875, 2.242, 21.339], [3.671, 0.483, 23.304], [4.503, 5.662, 17.756], [5.038, 3.984, 21.834], [3.628, 9.235, 21.347], [-0.486, 7.462, 19.652], [6.034, 3.848, 15.842], [0.903, 5.73, 21.543], [1.228, 0.478, 23.354], [8.923, 0.485, 23.292], [7.029, 9.123, 17.397], [-0.21, 3.98, 21.826], [-0.423, 0.455, 19.482], [6.482, 7.484, 23.355], [1.228, 3.978, 23.356], [1.988, 7.206, 16.044], [-0.49, 5.655, 17.691], [7.612, 0.337, 19.229], [5.982, 0.343, 17.865], [-0.207, 7.479, 21.823], [3.624, 5.735, 21.348], [2.126, 3.874, 19.652], [9.66, 2.625, 17.592], [2.196, 7.378, 19.171], [6.034, 4.098, 17.916], [4.806, 0.668, 19.554], [3.27, 9.117, 19.299], [-0.207, 0.479, 21.823], [6.484, 0.482, 23.354], [7.104, 5.851, 17.577], [4.521, 9.245, 17.802], [8.618, 9.073, 19.001], [3.374, 2.269, 19.306], [1.228, 7.481, 23.354], [2.068, 5.273, 17.574], [6.152, 5.733, 21.544], [0.906, 9.23, 21.538], [8.466, 2.26, 19.139], [3.346, 4.594, 15.208], [4.181, 2.862, 17.544], [8.921, 3.985, 23.3], [4.484, 2.733, 15.628], [8.923, 7.482, 23.295], [7.629, 5.731, 22.927], [3.623, 2.238, 21.349], [8.876, 5.734, 21.338], [6.481, 3.983, 23.357], [2.374, 2.229, 22.933], [7.629, 9.231, 22.924], [5.04, 0.482, 21.832], [8.879, 9.234, 21.338], [2.375, 9.229, 22.93], [7.496, 4.089, 19.394], [3.245, 5.58, 19.328], [9.721, 8.654, 17.381], [0.615, 3.902, 18.193], [2.375, 5.729, 22.933], [5.041, 7.483, 21.832], [0.71, 7.391, 17.702], [6.836, 2.227, 17.9], [4.747, 3.979, 19.708], [5.81, 7.496, 17.85], [1.669, 9.506, 17.845], [-0.533, 4.011, 19.764], [7.172, -0.473, 14.336], [7.068, 4.985, 10.788], [5.325, 0.92, 16.011], [7.401, 7.519, 19.383], [3.225, 9.56, 15.399], [1.053, 0.49, 18.556], [3.09, 1.817, 14.292], [3.371, 6.03, 16.238], [-0.055, 8.999, 11.75], [7.276, 5.965, 14.574], [2.973, 6.685, 12.871], [2.312, 0.474, 19.806], [0.663, 3.266, 14.718]]}, "run_times": ["melt and quench of 2 cells with the learned potential PET-MAD, 64 runs (159 atoms): 2,054 to 6,371 s each on 4 vCPUs (AMD EPYC, Intel Xeon).", "r²SCAN relaxation, 125 runs (159 atoms): 105 to 773 s each on 16 vCPUs (AMD EPYC, Intel Xeon).", "HSE06 single point, 4 runs (159 atoms): 440 to 1,208 s each on 16 vCPUs (AMD EPYC, Intel Xeon)."]}